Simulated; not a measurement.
{"formula": "LiU3O8", "space_group": "Amm2", "property": "relaxed structure and formation energy", "method": {"name": "r²SCAN+U (U = 1 eV on uranium)", "program": "dft", "known_error": "On oxides and halides of Ce and uranium in our tests, it missed measured formation enthalpies by 0.04 eV per atom on average."}, "notes": ["A learned potential took the relaxation's first steps, and DFT finished it. No distortion of lower symmetry was looked for, except any that an order of spins or orbitals brings, so the crystal may be unstable against one.", "The values with spin–orbit coupling rest on a further run, with no atom moved and the spins started along c. All the others leave it out.", "The hull is built from a list of measured and predicted phases of these elements, in the same method. Most of those were relaxed by a learned potential and then loosely by DFT, which in a few left the potential's cell as it was.", "The energies of the metals with a U, and of O₂, F₂ and Cl₂, each have a shift that is fitted to measured formation enthalpies.", "A label such as U1 counts that element's sites, in the structure's order.", "The formation energy is relative to bcc Li, uranium's fitted energy and O₂'s fitted energy.", "Our list of phases has no other structure of this formula, so none was compared.", "The relaxed crystal is itself among the listed phases, one from the Materials Project.", "The moments on uranium are the spins alone, without the orbital moment, which opposes the spin and is usually as large or larger. The real moments on uranium, and their order, may be quite different, or they may vanish.", "Uranium has no stable isotope, so this crystal is radioactive.", "Its gap is called direct or indirect in the zone of the magnetic cell, which is twice as large as the crystal's primitive cell and folds its bands.", "The formation energy isn't corrected for spin–orbit coupling.", "In our tests on UO₂, CeO₂ and CeF₃, the gap in r²SCAN+U was about 1 to 3 eV too narrow (against the measured gaps in Chen and Kaltsoyannis, J. Phys. Chem. C 126, 11426, 2022; Lukens et al., Chemical Science, 2023; and Itoh et al., Journal of Luminescence, 2009).", "With spin–orbit coupling a gap in r²SCAN+U is usually too narrow, so it needn't be nearer the real one than the gap without.", "r²SCAN+U can choose the wrong magnetic order, or give one to a crystal that really has none."], "caution": "Some of these results are doubtful; see the notes after them.", "structure": {"cell": {"a": 4.208, "b": 11.951, "c": 6.843}, "sites": [["Li", "2a", 0, 0, 0], ["U", "2b", 0.5, 0, 0.3531], ["U", "4e", 0.5, 0.1786, 0.8751], ["O", "2a", 0, 0, 0.3031], ["O", "2b", 0.5, 0, 0.961], ["O", "4d", 0, 0.1587, 0.888], ["O", "4e", 0.5, 0.1261, 0.5761], ["O", "4e", 0.5, 0.1673, 0.2026]], "relaxed_in": "r²SCAN+U (U = 1 eV on uranium)", "before_relaxation": {"source": "a calculated one from the Materials Project", "space_group": "Amm2", "cell": {"a": 4.199, "b": 11.913, "c": 6.833}, "sites": [["Li", "2a", 0, 0, 0], ["U", "2b", 0.5, 0, 0.3526], ["U", "4e", 0.5, 0.1788, 0.8745], ["O", "2a", 0, 0, 0.3026], ["O", "2b", 0.5, 0, 0.9591], ["O", "4d", 0, 0.159, 0.8872], ["O", "4e", 0.5, 0.1266, 0.5753], ["O", "4e", 0.5, 0.167, 0.2017]]}}, "values": {"formation_energy_eV_per_atom": -3.346, "energy_above_hull_meV_per_atom": 2, "band_gap_eV": 2.09, "gap_is_direct": true, "least_direct_gap_eV": 2.09, "density_g_per_cm3": 8.19, "volume_Å3_per_atom": 14.34, "magnetic_order": "antiferromagnetic", "kind_of_order_is_decided_in_this_method": true, "net_moment_μB_per_formula_unit": 0.0, "band_gap_with_spin_orbit_eV": 1.78, "dimensions_of_bonding": 3, "is_polar": true, "nearest_neighbours_Å": {"Li–O": 2.05, "U–O": 2.12}, "neighbours": {"Li": "5 O (2 at 2.05, 1 at 2.07 and 2 at 2.12 Å)", "U1 and U2": "7 O (6 at 2.12 to 2.25 and 1 at 2.68 to 2.71 Å) [distorted UO₇ pentagonal bipyramid]", "O1 and O3": "1 Li at 2.05 to 2.07 Å and 2 U at 2.12 to 2.13 Å", "O2": "2 Li at 2.12 Å and 3 U (2 at 2.21 and 1 at 2.68 Å)", "O4": "3 U (1 at 2.14, 1 at 2.15 and 1 at 2.71 Å, the nearest two 152° apart)", "O5": "3 U (1 at 2.19 and 2 at 2.25 Å)"}, "shortest_distances_of_other_pairs_Å": {"Li–U": 3.12, "U–U": 3.82}, "lowest_mixture_of_other_formulas": [{"formula": "U2O5", "space_group": "C2/c", "share_of_atoms": 0.583, "formation_energy_eV_per_atom": -3.477, "structure_is_by_analogy": true}, {"formula": "LiUO3", "space_group": "R3c", "share_of_atoms": 0.417, "formation_energy_eV_per_atom": -3.167, "structure_is_from": "the Materials Project"}], "energy_above_that_mixture_meV_per_atom": 2}, "notes_on_the_results": {"notes": ["Through its 5 O, Li shares edges with 6 U, and corners with 2 Li (Li–O–Li 166°). Through its 7 O, each U shares edges with 2 Li and 4 U, and corners with 4 U.", "Occupations of the f shells' natural orbitals, out of 1 for each spin, with U = 1 eV on uranium: U1, majority 0.99, 0.23, 0.21, 0.18, 0.09, 0.08, 0.07 and minority 0.17, 0.16, 0.13, 0.08 × 2, 0.07, 0.02; U2, majority 0.99, 0.24, 0.21, 0.18, 0.09, 0.08, 0.07 and minority 0.17, 0.16, 0.14, 0.09, 0.08, 0.07, 0.01. These 5f orbitals are found without spin–orbit coupling, which would mix them, so the real states are combinations of them.", "The electrons with a U may settle in several states, and this is the lowest that a search found in this cell."]}, "run_times": {"relaxation_and_ground_state": ["r²SCAN+U single point, 18 runs: from 24 s (12 atoms, 45 k-points, light settings) to 3.2 min (12 atoms, 224 k-points, spin-polarised) on 4 vCPUs (Intel Xeon), summing to 21 min.", "r²SCAN+U single point, 3 runs (spin-polarised): from 30 s (12 atoms, 288 k-points) to 2.6 min (24 atoms, 144 k-points) on 16 vCPUs, summing to 4.5 min.", "r²SCAN+U search for the lowest filling of the orbitals, 2 runs (spin-polarised, light settings): 47 s (24 atoms, 12 k-points) and 63 s (12 atoms, 24 k-points) on 4 vCPUs (Intel Xeon).", "r²SCAN+U relaxation (12 atoms, 60 k-points, spin-polarised, 8 steps): 53 s on 16 vCPUs (AMD EPYC).", "r²SCAN+U single point with band energies, 3 runs (24 atoms, spin-polarised): from 21 s (3×3×3 k-mesh, bands at 11 k-points) to 2.4 min (144 k-points, bands at 38 k-points) on 16 vCPUs, summing to 3.6 min.", "r²SCAN+U+SOC single point with band energies, 2 runs (24 atoms, 3×3×3 k-mesh): 1.9 min (bands at 11 k-points) and 14 min (with a search for the band edges over many further k-points) on 16 vCPUs (AMD EPYC).", "Together these used 8.1 vCPU-hours."]}}